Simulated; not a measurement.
{"formula": "BaRh2B2N", "space_group": "I4/mmm", "property": "Bader charges", "method": {"name": "r²SCAN, with Bader's analysis of the density", "program": "our DFT code", "known_error": "In our tests on over 100 crystals, our DFT code's and VASP's mean charges of an element differed by 0.01 e in the median, and by about 0.3 e at most, in perchlorates, where our DFT code's match a calculation with all the electrons."}, "notes": ["A Bader charge is not an oxidation state: in a salt it's usually smaller, and in an alloy it also counts how the atoms share the space.", "Our own script averages the atoms' charges, and gives any maximum of the density on a bond between two like atoms of a non-metal or metalloid to those atoms.", "Electrons between the atoms, as in an electride, count as an atom's unless the density has a maximum there."], "structure": {"cell": {"a": 3.965, "c": 10.138}, "sites": [["Ba", "2a", 0, 0, 0], ["Rh", "4d", 0, 0.5, 0.25], ["B", "4e", 0, 0, 0.3588], ["N", "2b", 0, 0, 0.5]], "relaxed_in": "r²SCAN", "starting_structure": "a calculated one, made by putting other elements into a structure from the Materials Project or the Crystallography Open Database and relaxing it with the learned potential PET-OMat"}, "values": {"mean_charges_e": {"Ba": 1.33, "Rh": -0.38, "B": 0.81, "N": -2.19}, "mean_basin_volumes_Å3": {"Ba": 20.4, "Rh": 17.0, "B": 5.9, "N": 13.5}}, "ground_state": {"method": "r²SCAN", "program": "our DFT code", "energy_above_hull_meV_per_atom": 32, "magnetic_order": "none"}, "run_times": {"this_property": ["Our DFT code, r²SCAN single point with Bader charges (6 atoms, 1,125 k-points): 12 s on 4 vCPUs (AMD EPYC)."]}}